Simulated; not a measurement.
{"formula": "PtSnO4", "space_group": "C2/m", "property": "Bader charges", "method": {"name": "r²SCAN+rVV10, with Bader's analysis of the density", "program": "our DFT code", "known_error": "In our tests on over 100 crystals, our DFT code's and VASP's mean charges of an element differed by 0.01 e in the median, and by about 0.3 e at most, in perchlorates, where our DFT code's match a calculation with all the electrons."}, "notes": ["Sites are numbered by element in the order of the structure's list, and are given only where an element's atoms differ by 0.05 e or more.", "A Bader charge is not an oxidation state: in a salt it's usually smaller, and in an alloy it also counts how the atoms share the space.", "Our own script averages the atoms' charges, and gives any maximum of the density on a bond between two like atoms of a non-metal or metalloid to those atoms.", "The values leave out spin–orbit coupling.", "The remaining notes are on the crystal's structure and ground state.", "In our tests on compounds of Rh, Ir, Pd, Pt or Au with oxygen or a halogen, the gap in r²SCAN+rVV10 was typically 30 to 50% narrower than HSE06's, which may itself be too wide."], "values": {"mean_charges_e": {"Pt": 1.61, "Sn": 2.48, "O": -1.02}, "charges_of_unlike_sites_e": {"O1": -1.11, "O2": -0.94}, "mean_basin_volumes_Å3": {"Pt": 12.9, "Sn": 10.6, "O": 12.1}}, "structure": {"cell": {"a": 8.518, "b": 3.174, "c": 5.467, "beta": 102.75}, "sites": [["Pt", "2a", 0, 0, 0], ["Sn", "2d", 0, 0.5, 0.5], ["O", "4i", 0.1171, 0, 0.3643], ["O", "4i", 0.3873, 0, 0.1172]], "relaxed_in": "r²SCAN+rVV10", "starting_structure": "a calculated one from the Alexandria database"}, "ground_state": {"method": "r²SCAN+rVV10", "program": "our DFT code", "energy_above_hull_meV_per_atom": 132, "magnetic_order": "none"}, "notes_on_the_results": {"notes": ["The remaining notes are on the crystal's structure and ground state.", "Another structure of this formula, one from OQMD in space group Cmmm, lies 102 meV per atom below the crystal."]}, "run_times": {"this_property": ["Our DFT code, r²SCAN+rVV10 single point with Bader charges (6 atoms, 576 k-points): 21 s on 4 vCPUs (Intel Xeon)."]}}